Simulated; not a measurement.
{"formula": "SrMoO4", "space_group": "I4_1/a", "property": "relaxed structure and ground state", "method": {"name": "BLYP", "program": "dft", "in_general": "The crystal is relaxed with density functional theory in a plane-wave PAW code, using BLYP, a GGA functional, with spin. DFT starts from a learned potential's guess (PET-MAD or PET-OMat) where that lies near the starting structure, and from the starting structure too where the guess goes far. A few collinear magnetic orders are tried wherever a moment survives, and the relaxation keeps the starting symmetry unless such an order lowers it. All this is at 0 K, for perfectly ordered crystals, without zero-point energy, spin–orbit coupling, a Hubbard U or long-range dispersion forces."}, "values": {"volume_Å3_per_atom": 15.7, "density_g_per_cm3": 4.36, "formation_energy_eV_per_atom": -2.749, "band_gap_eV": 3.65, "least_direct_gap_eV": 3.65, "magnetic_order": "none"}, "structure": {"origin_choice": 2, "cell": {"a": 5.524, "c": 12.354}, "sites": [["Sr", "4a", 0, 0.25, 0.125], ["Mo", "4b", 0, 0.25, 0.625], ["O", "16f", 0.1313, 0.0121, 0.7048]], "relaxed_in": "BLYP", "starting_structure": "a measured one from the Crystallography Open Database", "before_relaxation": {"space_group": "I4_1/a", "origin_choice": 2, "cell": {"a": 5.395, "c": 12.026}, "sites": [["Sr", "4a", 0, 0.25, 0.125], ["Mo", "4b", 0, 0.25, 0.625], ["O", "16f", 0.1354, 0.0127, 0.7067]]}}, "measured": ["Measured at an unlisted temperature: a = 5.395 Å and c = 12.026 Å (Bernuy-Lopez et al., Chemistry of Materials, 2007; COD 4001303). The relaxed volume is 7.7% larger. In the measured cell, the relaxed fractional coordinates put every atom within 0.04 Å of its measured place."], "notes_on_the_results": {"notes": ["Relaxed SrMoO₄: space group I4_1/a, 12 atoms in the primitive cell, 15.70 Å³ per atom, 4.36 g/cm³", "Neighbours: Sr has 8 O (4 at 2.65 and 4 at 2.69 Å) [SrO₈ triangular dodecahedron]. Mo has 4 O at 1.80 Å [MoO₄ tetrahedron]. O has 1 Mo at 1.80 Å and 2 Sr at 2.65 and 2.69 Å. The shortest Sr–Mo distance is 3.91 Å.", "Formation energy: −2.749 eV per atom, from fcc Sr (space group Fm-3m), bcc Mo (space group Im-3m) and O₂ molecules.", "Magnetism: no moments survive from a start with parallel spins.", "Band gap (BLYP): 3.65 eV, direct, at Γ."]}, "run_times": {"this_calculation": ["BLYP single point, 2 runs (12 atoms): 6 s (75 k-points, spin-polarised) and 9 s (200 k-points) on 4 vCPUs (Intel Xeon).", "BLYP relaxation (12 atoms, 75 k-points, 9 steps): 17 s on 4 vCPUs (Intel Xeon).", "BLYP single point with band energies, 2 runs (12 atoms, 4×4×4 k-mesh): 2 s (bands at 3 k-points) and 5 s (bands at 49 k-points) on 4 vCPUs (Intel Xeon).", "Together these used 2.6 vCPU-minutes."]}}